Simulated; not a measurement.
{"formula": "CdUO4", "space_group": "Cmmm", "property": "relaxed structure and formation energy", "method": {"name": "r²SCAN", "program": "dft", "known_error": "On compounds of Pa to Cm in our tests, with or without rVV10, it missed over 50 measured formation enthalpies by 0.07 to 0.08 eV per atom and 147 volumes by 2.2% on average."}, "notes": ["A learned potential took the relaxation's first steps, and DFT finished it. No distortion of lower symmetry was looked for, except any that an order of spins or orbitals brings, so the crystal may be unstable against one.", "The values with spin–orbit coupling rest on a further run, with no atom moved. All the others leave it out. With Pa to Cm we haven't tested the coupling's effect on the formation energy against measurement, and it can differ much between functionals and between programs.", "The hull is built from a list of measured and predicted phases of these elements, in the same method. Most of those were relaxed by a learned potential and then loosely by DFT, which in a few left the potential's cell as it was.", "In our tests the cohesive energies of Th to Cm missed by up to 1 eV per atom.", "A label such as O1 counts that element's sites, in the structure's order.", "The formation energy is relative to hcp Cd, α-U and O₂ molecules.", "Uranium has no stable isotope, so this crystal is radioactive.", "Where empty 5f levels set the gap, that in r²SCAN can be far narrower than a hybrid functional's, and we haven't tested it against measurement.", "With spin–orbit coupling a gap in r²SCAN is usually too narrow, so it needn't be nearer the real one than the gap without."], "structure": {"cell": {"a": 6.871, "b": 7.059, "c": 3.526}, "sites": [["Cd", "2a", 0, 0, 0], ["U", "2c", 0.5, 0, 0.5], ["O", "4h", 0.217, 0, 0.5], ["O", "4i", 0, 0.32, 0]], "relaxed_in": "r²SCAN", "before_relaxation": {"source": "a measured one from the Crystallography Open Database", "space_group": "Cmmm", "cell": {"a": 6.849, "b": 7.023, "c": 3.514}, "sites": [["Cd", "2a", 0, 0, 0], ["U", "2c", 0.5, 0, 0.5], ["O", "4h", 0.222, 0, 0.5], ["O", "4i", 0, 0.341, 0]]}}, "values": {"formation_energy_eV_per_atom": -2.658, "energy_above_hull_meV_per_atom": 0, "cohesive_energy_eV_per_atom": 5.64, "band_gap_eV": 2.2, "gap_is_direct": false, "least_direct_gap_eV": 2.27, "density_g_per_cm3": 8.05, "volume_Å3_per_atom": 14.25, "magnetic_order": "none", "formation_energy_with_spin_orbit_eV_per_atom": -2.694, "band_gap_with_spin_orbit_eV": 1.9, "least_direct_gap_with_spin_orbit_eV": 1.93, "dimensions_of_bonding": 3, "is_polar": false, "nearest_neighbours_Å": {"U–O": 1.94, "Cd–O": 2.26}, "neighbours": {"Cd": "6 O (2 at 2.26 and 4 at 2.31 Å) [CdO₆ octahedron, angles 80 to 100°]", "U": "6 O (2 at 1.94 and 4 at 2.17 Å) [UO₆ octahedron, uneven bonds, angles 72 to 108°]", "O1": "1 U at 1.94 Å and 2 Cd at 2.31 Å", "O2": "2 U at 2.17 Å and 1 Cd at 2.26 Å"}, "shortest_distances_of_other_pairs_Å": {"Cd–Cd": 3.53, "U–U": 3.53, "Cd–U": 3.86}, "lowest_mixture_of_other_formulas": [{"formula": "Cd2UO5", "space_group": "C2/c", "share_of_atoms": 0.667, "formation_energy_eV_per_atom": -2.285, "structure_is_from": "the Materials Project"}, {"formula": "UO3", "space_group": "I4/mmm", "share_of_atoms": 0.333, "formation_energy_eV_per_atom": -3.24, "structure_is_from": "our own calculations"}], "energy_above_that_mixture_meV_per_atom": -54}, "measured": ["Measured at an unlisted temperature: a = 6.849 Å, b = 7.023 Å and c = 3.514 Å (Yamashita et al., Journal of Solid State Chemistry 37, 133, 1981; COD 1539975). The relaxed volume is 1.2% larger. In the measured cell, the relaxed fractional coordinates put every atom within 0.15 Å of its measured place. One U atom's 6 nearest O in the measured crystal lie at a mean of 2.02 Å, and in the relaxed one the same atoms lie at a mean of 2.10 Å. Either the calculation or the measurement may be at fault, since published coordinates are often much less sure than the cell.", "Measured: volume 14.09 Å³/atom (diffraction)."], "notes_on_the_results": {"notes": ["Through its 6 O, Cd shares edges with 2 Cd, and corners with 8 U. Through its 6 O, U shares edges with 2 U, and corners with 8 Cd.", "Another structure of this formula, a measured one (COD 1539974) in space group R-3m, lies 17 meV per atom above the crystal.", "The relaxed crystal is itself among the listed phases, one from the Materials Project, and the Materials Project or the COD lists a sample in its space group.", "No moments survive from a start with parallel spins.", "The band gap is indirect, from a point near k = (0, 0.47, 0) to the zone-boundary point k = (0, 1, 0). The least direct gap lies at the zone-boundary point k = (0, 1, 0). Here k is in the reciprocal axes of the conventional cell."]}, "run_times": {"relaxation_and_ground_state": ["r²SCAN single point, 3 runs (6 atoms): from 4 s (64 k-points) to 12 s (120 k-points, spin-polarised) on 4 vCPUs (AMD EPYC), summing to 25 s.", "r²SCAN relaxation (6 atoms, 120 k-points, 7 steps): 13 s on 4 vCPUs (AMD EPYC).", "r²SCAN single point with band energies, 2 runs (6 atoms, 120 k-points): 4 s (bands at 20 k-points) and 6 s (bands at 126 k-points) on 4 vCPUs (AMD EPYC).", "r²SCAN+SOC single point with band energies (6 atoms, 64 k-points, bands at 13 k-points): 13 s on 4 vCPUs (AMD EPYC).", "r²SCAN+SOC single point with band energies (6 atoms, 64 k-points, with a search for the band edges over many further k-points): 18 s on 16 vCPUs (AMD EPYC).", "Together these used 8.9 vCPU-minutes."]}}